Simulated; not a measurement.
{"formula": "LaRhZn2", "space_group": "Pmmn", "property": "relaxed structure and formation energy", "method": {"name": "r²SCAN", "program": "dft", "known_error": "On alloys and other crystals with few anions or none in our tests, it missed measured formation enthalpies by 0.05 eV per atom and volumes by 1.5% on average. Its competing phases and elements may have used any of our builds. Put on one zero, their energies agreed within 0.13 meV per atom in nine of ten, but about one magnetic run in fifty ended in another state."}, "notes": ["DFT took every step of the relaxation. No distortion of lower symmetry was looked for, except any that an order of spins or orbitals brings, so the crystal may be unstable against one.", "The hull is built from a list of measured and predicted phases of these elements, in the same method. Most of those were relaxed by a learned potential and then loosely by DFT, which in a few left the potential's cell as it was.", "In our tests the cohesive energies of 22 transition metals missed by 0.4 eV per atom on average, and a compound carries its elements' errors in proportion.", "The states at the Fermi level are averaged over about 0.1 eV.", "The formation energy is relative to double hcp La, fcc Rh and hcp Zn."], "caution": "Some of these results are doubtful; see the notes after them.", "values": {"formation_energy_eV_per_atom": -0.537, "energy_above_hull_meV_per_atom": 90, "cohesive_energy_eV_per_atom": 3.62, "band_gap_eV": 0.0, "states_at_fermi_level_per_eV_per_atom": 0.41, "unenhanced_sommerfeld_coefficient_mJ_per_K2_per_mol_of_atoms": 0.96, "density_g_per_cm3": 7.99, "volume_Å3_per_atom": 19.37, "magnetic_order": "none", "dimensions_of_bonding": 3, "is_polar": false, "nearest_neighbours_Å": {"Zn–Zn": 2.54, "Rh–Zn": 2.59, "La–Rh": 2.86}, "neighbours": {"La": "4 Rh (2 at 2.86 and 2 at 3.34 Å, the nearest two 133° apart), 8 Zn (4 at 3.21, 2 at 3.33 and 2 at 3.59 Å) and 4 La at 3.71 Å", "Rh": "6 Zn (2 at 2.59 and 4 at 2.70 Å) and 4 La (2 at 2.86 and 2 at 3.34 Å)", "Zn": "4 Zn (1 at 2.54, 1 at 2.71 and 2 at 2.77 Å), 3 Rh (1 at 2.59 and 2 at 2.70 Å) and 3 La (2 at 3.21 and 1 at 3.33 Å)"}, "lowest_mixture_of_other_formulas": [{"formula": "LaRhZn", "space_group": "Pnma", "share_of_atoms": 0.45, "formation_energy_eV_per_atom": -0.704, "structure_is_from": "the Materials Project"}, {"formula": "LaRh2Zn3", "space_group": "P6/mmm", "share_of_atoms": 0.3, "formation_energy_eV_per_atom": -0.65, "structure_is_from": "our own calculations"}, {"formula": "LaZn4", "space_group": "Cmcm", "share_of_atoms": 0.25, "formation_energy_eV_per_atom": -0.372, "structure_is_from": "the Materials Project"}], "energy_above_that_mixture_meV_per_atom": 68}, "structure": {"origin_choice": 2, "cell": {"a": 4.586, "b": 5.25, "c": 6.435}, "sites": [["La", "2a", 0.25, 0.25, 0.0995], ["Rh", "2b", 0.25, 0.75, 0.2779], ["Zn", "4e", 0.25, 0.0085, 0.621]], "relaxed_in": "r²SCAN", "before_relaxation": {"source": "a calculated one from the Alexandria database", "space_group": "Pmmn", "origin_choice": 2, "cell": {"a": 4.584, "b": 5.391, "c": 6.4}, "sites": [["La", "2a", 0.25, 0.25, 0.0932], ["Rh", "2b", 0.25, 0.75, 0.2693], ["Zn", "4e", 0.25, 0.0081, 0.6196]]}}, "notes_on_the_results": {"notes": ["Started from a learned potential's guess instead, DFT relaxes the crystal into another form, which isn't clearly lower.", "The crystal lies 90 meV per atom above another structure of this formula, one from our own calculations in space group Pnma. That structure has a formation energy of −0.626 eV per atom and 19.6 Å³ per atom, and is listed with 16 atoms in its primitive cell. On its own mesh of k-points, that structure's gap is zero in r²SCAN.", "No lower state came from starting with parallel or opposed spins."]}, "run_times": {"relaxation_and_ground_state": ["The learned potential PET-MAD, first guess at the structure, which DFT may not use (8 atoms): 16 s on 4 vCPUs (AMD EPYC).", "r²SCAN single point, 17 runs (8 atoms): from 9 s (200 k-points, light settings) to 29 s (560 k-points) on 4 vCPUs (Intel Xeon), summing to 4.9 min.", "r²SCAN single point, 8 runs (16 atoms, spin-polarised, light settings): from 9 s (100 k-points) to 24 s (105 k-points) on 16 vCPUs (Intel Xeon), summing to 2.1 min.", "r²SCAN relaxation, 2 runs (8 atoms): 13 s (240 k-points, 7 steps) and 17 s (250 k-points, 9 steps) on 16 vCPUs (Intel Xeon).", "r²SCAN relaxation (8 atoms, 96 k-points, 4 steps): 10 s on 4 vCPUs (Intel Xeon).", "r²SCAN single point with band energies (8 atoms, 280 k-points, bands at 250 k-points): 13 s on 16 vCPUs (Intel Xeon).", "Together these used 67 vCPU-minutes."]}}